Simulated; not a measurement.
{"formula": "La3MnFeS7", "space_group": "P6_3", "property": "surface energy and band edges", "of": {"face": "(1 0 -1 0)", "termination": "half a plane of Mn, with S at 0.78 Å beneath it as cut"}, "method": {"name": "r²SCAN on a slab, with HSE06 for the band edges that are marked so", "program": "dft", "known_error": "Magnets with a gap are untested, and on ten faces of other crystals ionisation energies were on average 0.8 eV too low in r²SCAN and 0.4 eV off in HSE06, and up to 1.7 and 1.1 too low."}, "notes": ["The slab was started in the crystal's magnetic order, and no other was tried at the face.", "The moments are sizes, for each element's outermost atoms, however deep those lie. Each is within a sphere whose radius is about 0.4 of its atom's shortest bond, so a change in that bond at the face changes the value by that alone.", "The cut leaves half of one plane on each side, and a face that ends in a whole plane can have very different values.", "The slab's atoms weren't shaken in DFT, so any distortion that orders the orbitals at the face may have been missed. In our tests with a U on six faces whose ions have a choice of orbitals, shaking lowered two surface energies, by 12 and 23%.", "The slab is bare and stoichiometric. A learned potential (PET-OMat) chose its cut and starting positions, from which r²SCAN relaxed it, with its middle held. A reconstruction may have been missed.", "The remaining notes are on the crystal's structure and ground state.", "r²SCAN can choose the wrong magnetic order, or give one to a crystal that really has none."], "caution": "The crystal's structure or ground state is in some doubt; see the notes after the results.", "structure": {"cell": {"a": 10.28, "c": 6}, "sites": [["La", "6c", 0.1396, 0.3755, 0], ["Mn", "2a", 0, 0, 0.2261], ["Fe", "2b", "1/3", "2/3", 0.5844], ["S", "2b", "1/3", "2/3", 0.2129], ["S", "6c", 0.0871, 0.2335, 0.4689], ["S", "6c", 0.1012, 0.5828, 0.7249]], "relaxed_in": "r²SCAN", "starting_structure": "a calculated one from the Materials Project", "slab": {"atoms": 72, "thickness_A": 26.7, "surface_cell": {"a": 6.0, "b": 10.28, "gamma": 90.0}}}, "values": {"surface_energy_J_per_m2": 0.77, "ionisation_energy_eV": 4.83, "electron_affinity_eV": 3.64, "ionisation_energy_hse06_eV": 5.35, "electron_affinity_hse06_eV": 3.03, "gap_at_face_eV": 1.2, "tensile_surface_stress_averaged_over_directions_N_per_m": 0.1, "outer_atoms_move_out_from_slab_middle_A": {"Mn": -0.43}, "moment_within_spheres_of_topmost_atoms_μB": {"Mn": 3.97, "Fe": 3.55}, "their_moment_within_spheres_in_the_crystal_μB": {"Mn": 4.23, "Fe": 3.53}}, "ground_state": {"method": "r²SCAN", "program": "dft", "energy_above_hull_meV_per_atom": 0, "magnetic_order": "antiferromagnetic"}, "notes_on_the_results": {"notes": ["The cut breaks 9.7 La–S (2.96 to 3.03 Å) and 9.7 Mn–S (2.56 to 2.61 Å) bonds per nm², besides 3.2 Mn–Mn (3.00 Å) contacts, for the two new faces together.", "Another cut of this face gives 0.79 J/m².", "The remaining notes are on the crystal's structure and ground state.", "Without a U, the gap in r²SCAN of a compound with moments on an open d shell can be several times too narrow."]}, "run_times": {"this_property": ["The learned potential PET-OMat, first guess at the structure, which DFT may not use (24 atoms): 11 s on 4 vCPUs (AMD EPYC).", "The learned potential PET-OMat, screening and relaxations of candidate slabs, 6 runs: from 67 s (at most 96 atoms, 1 face) to 5.6 min (at most 96 atoms, 12 faces) on 16 vCPUs, summing to 15 min.", "r²SCAN single point, 13 runs (spin-polarised): from 29 s (48 atoms, 4 k-points, cell with vacuum) to 10 min (120 atoms, 4 k-points, cell with vacuum) on 16 vCPUs, summing to 43 min.", "r²SCAN single point, 3 runs (24 atoms, spin-polarised): from 37 s (16 k-points) to 89 s (24 k-points) on 4 vCPUs (AMD EPYC), summing to 3.5 min.", "r²SCAN single point, 2 runs (120 atoms, 30 k-points, spin-polarised, cell with vacuum): 21 to 31 min each on 32 vCPUs.", "r²SCAN relaxation in a fixed cell, 4 runs (spin-polarised, cell with vacuum): from 75 s (48 atoms, 6 k-points, 6 steps) to 4.7 min (72 atoms, 12 k-points, 6 steps) on 16 vCPUs (AMD EPYC), summing to 10 min.", "r²SCAN single point with band energies, 2 runs (72 atoms, bands at 17 k-points, spin-polarised, cell with vacuum): 4.0 min (8 k-points) and 5.0 min (15 k-points) on 16 vCPUs (AMD EPYC).", "r²SCAN single point with band energies (24 atoms, 16 k-points, bands at 1 k-point, spin-polarised): 43 s on 4 vCPUs (AMD EPYC).", "HSE06 single point with band energies (24 atoms, 16 k-points, bands at 4 k-points, spin-polarised): 2.5 min on 16 vCPUs (AMD EPYC).", "HSE06 single point, 3 runs (48 atoms, spin-polarised, cell with vacuum): from 2.4 min (4 k-points) to 4.9 min (6 k-points) on 16 vCPUs (AMD EPYC), summing to 12 min.", "r²SCAN relaxation in a fixed cell, 2 runs (spin-polarised, cell with vacuum): 1.9 min (48 atoms, 3 k-points, 8 steps) and 3.6 min (72 atoms, 8 k-points, 5 steps) on 16 vCPUs (AMD EPYC).", "r²SCAN single point, 8 runs (spin-polarised): from 23 s (24 atoms, 28 k-points) to 5.1 min (120 atoms, 4 k-points, cell with vacuum) on 16 vCPUs (AMD EPYC), summing to 19 min.", "r²SCAN single point, 2 runs (120 atoms, 25 k-points, spin-polarised, cell with vacuum): 20 to 31 min each on 32 vCPUs (Intel Xeon).", "r²SCAN single point with band energies (72 atoms, 10 k-points, bands at 17 k-points, spin-polarised, cell with vacuum): 5.7 min on 16 vCPUs (AMD EPYC).", "Together these used 88 vCPU-hours.", "These runs were for 8 cuts of its faces together."]}}